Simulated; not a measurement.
{"formula": "SrPdS2", "space_group": "Cmcm", "property": "relaxed structure and formation energy", "method": {"name": "r²SCAN", "program": "dft", "known_error": "On compounds other than oxides and halides in our tests, it missed measured formation enthalpies by 0.06 eV per atom and volumes by 1.6% on average. Its competing phases and elements may have used any of our builds. Put on one zero, their energies agreed within 0.13 meV per atom in nine of ten, but about one magnetic run in fifty ended in another state."}, "notes": ["A learned potential took the relaxation's first steps, and DFT finished it. No distortion of lower symmetry was looked for, except any that an order of spins or orbitals brings, so the crystal may be unstable against one.", "The hull is built from a list of measured and predicted phases of these elements, in the same method. Most of those were relaxed by a learned potential and then loosely by DFT, which in a few left the potential's cell as it was.", "In our tests the cohesive energies of 22 transition metals missed by 0.4 eV per atom on average, and a compound carries its elements' errors in proportion.", "Our list of phases has no other structure of this formula, so none was compared."], "caution": "Some of these results are doubtful; see the notes after them.", "structure": {"cell": {"a": 6.716, "b": 9.944, "c": 5.629}, "sites": [["Sr", "4c", 0, 0.3515, 0.25], ["Pd", "4a", 0, 0, 0], ["S", "8g", 0.2417, 0.1008, 0.25]], "relaxed_in": "r²SCAN", "before_relaxation": {"source": "a calculated one from the Open Quantum Materials Database", "space_group": "Cmcm", "cell": {"a": 6.728, "b": 9.933, "c": 5.712}, "sites": [["Sr", "4c", 0, 0.3495, 0.25], ["Pd", "4a", 0, 0, 0], ["S", "8g", 0.2426, 0.0987, 0.25]]}}, "values": {"formation_energy_eV_per_atom": -1.375, "energy_above_hull_meV_per_atom": 91, "cohesive_energy_eV_per_atom": 4.33, "band_gap_eV": 0.55, "gap_is_direct": false, "least_direct_gap_eV": 0.64, "density_g_per_cm3": 4.56, "volume_Å3_per_atom": 23.5, "magnetic_order": "none", "dimensions_of_bonding": 3, "is_polar": false, "nearest_neighbours_Å": {"Pd–S": 2.37, "Sr–S": 2.97}, "neighbours": {"Sr": "8 S (2 at 2.97, 2 at 3.03 and 4 at 3.34 Å) [distorted SrS₈ cube]", "Pd": "4 S at 2.37 Å and 2 Pd at 2.81 Å [PdS₄ square, angles 86 to 94°]", "S": "2 Pd at 2.37 Å (73° apart) and 4 Sr (1 at 2.97, 1 at 3.03 and 2 at 3.34 Å)"}, "shortest_distances_of_other_pairs_Å": {"Sr–Pd": 3.77}, "lowest_mixture_of_other_formulas": [{"formula": "PdS", "space_group": "P4_2/m", "share_of_atoms": 0.5, "formation_energy_eV_per_atom": -0.467, "structure_is_from": "the Materials Project"}, {"formula": "SrS", "space_group": "Fm-3m", "share_of_atoms": 0.5, "formation_energy_eV_per_atom": -2.464, "structure_is_from": "the Materials Project"}], "energy_above_that_mixture_meV_per_atom": 91}, "notes_on_the_results": {"notes": ["With a gap as narrow as this crystal's, r²SCAN can put the wrong valley lowest, as it does in Ge.", "In a separate calculation of its elastic constants at 0 K, a strain lowered the structure's energy, so it came out mechanically unstable. These values are for it undistorted.", "Through its 8 S, Sr shares faces with 2 Sr, edges with 6 Sr and 6 Pd, and corners with 4 Sr and 4 Pd. Through its 4 S, Pd shares edges with 6 Sr and 2 Pd, and corners with 4 Sr.", "The formation energy is relative to fcc Sr (ferromagnetic in r²SCAN, unlike the real metal; the moments lower that metal by about 8 meV per Sr atom), fcc Pd (ferromagnetic in r²SCAN, unlike the real metal; the moments lower that metal by about 10 meV per Pd atom) and orthorhombic S₈.", "The relaxed crystal is itself among the listed phases, one built by analogy with a form of BaPdS₂.", "No moments survive from a start with parallel spins.", "The band gap is indirect, from a point near k = (0.61, 0, 0) to Γ. The least direct gap lies at Γ. Here k is in the reciprocal axes of the conventional cell.", "At its size, the gap in r²SCAN is typically 20 to 40% too narrow, by our tests, and can be under half the real one."]}, "run_times": {"relaxation_and_ground_state": ["The learned potential PET-MAD, first guess at the structure, which DFT may not use (8 atoms): 25 s on 4 vCPUs (AMD EPYC).", "r²SCAN single point, 3 runs (8 atoms): from 11 s (48 k-points, spin-polarised) to 14 s (256 k-points) on 4 vCPUs (AMD EPYC), summing to 36 s.", "r²SCAN relaxation (8 atoms, 96 k-points, 6 steps): 18 s on 4 vCPUs (AMD EPYC).", "r²SCAN single point with band energies, 2 runs (8 atoms, 128 k-points): 10 s (bands at 11 k-points) and 16 s (bands at 109 k-points) on 4 vCPUs (AMD EPYC).", "Together these used 7.0 vCPU-minutes."]}}